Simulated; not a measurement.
{"formula": "Sc2InAl2", "space_group": "P4/mbm", "property": "electric field gradients and quadrupole couplings", "method": {"name": "r²SCAN", "program": "dft", "known_error": "In our tests on 74 crystals, 83 quadrupole couplings of various elements lay typically 10% from the measured ones, and within 25% four times in five, though small ones can be far off."}, "notes": ["The gradients are for atoms at rest. Vzz is the tensor's principal value of largest size. A coupling is the size of eQVzz/h, for the isotope's tabulated quadrupole moment Q (Stone, IAEA, INDC(NDS)-0833, 2021).", "Spin–orbit coupling is left out, which can move the gradients at and beside In. In our tests it moved some heavy elements' by next to nothing, and Bi's in Bi₂Se₃ by over half."], "caution": "Some of these results are doubtful; see the notes after them.", "structure": {"cell": {"a": 7.61, "c": 3.491}, "sites": [["Sc", "4g", 0.1774, 0.6774, 0], ["In", "2b", 0, 0, 0.5], ["Al", "4h", 0.3813, 0.8813, 0.5]], "relaxed_in": "r²SCAN", "starting_structure": "a calculated one from the Alexandria database"}, "values": {"sites": {"Sc": {"Vzz_1e21_V_per_m2": 3.7, "asymmetry": 0.24, "isotope": "45Sc", "quadrupole_coupling_size_MHz": 19.7, "highest_NQR_line_MHz": 4.19}, "In": {"Vzz_1e21_V_per_m2": 2.98, "asymmetry": 0.0, "isotope": "115In", "quadrupole_coupling_size_MHz": 55.6, "highest_NQR_line_MHz": 9.27}, "Al": {"Vzz_1e21_V_per_m2": -1.29, "asymmetry": 0.02, "Vzz_axis": "at right angles to c (towards a neighbouring Al)", "isotope": "27Al", "quadrupole_coupling_size_MHz": 4.56, "highest_NQR_line_MHz": 1.37}}}, "ground_state": {"method": "r²SCAN", "program": "dft", "energy_above_hull_meV_per_atom": 110, "magnetic_order": "none"}, "notes_on_the_results": {"notes": ["Among the atoms of Al, Vzz lies along 2 different directions.", "By Löwdin's projections, Al's p orbital along the axis of Vzz holds 0.82 electrons, and the two across it 0.82 each on average. These counts move charge from anions to cations, so they compare only between sites with like neighbours, and to about 0.03 electron. In our tests an imbalance of under 0.2 electron followed the gradient poorly.", "At Sc and In, a coarser mesh of k-points may change the gradient by up to a quarter, or by 0.04 × 10²¹ V/m² where it is small.", "The remaining notes are on the crystal's structure and ground state.", "Started from a learned potential's guess instead, DFT relaxes the crystal into another form, with space group P4/mbm and 20.62 Å³ per atom, which is 23 meV per atom lower.", "Another structure of this formula, one from Alexandria in space group Cmmm, lies 95 meV per atom below the crystal."]}, "run_times": {"this_property": ["r²SCAN single point with electric field gradients (10 atoms, 1,944 k-points): 18 s on 16 vCPUs (Intel Xeon).", "r²SCAN single point with electric field gradients (10 atoms, 900 k-points): 28 s on 4 vCPUs (Intel Xeon).", "r²SCAN single point (10 atoms, 448 k-points): 30 s on 4 vCPUs (Intel Xeon).", "Together these used 8.7 vCPU-minutes."]}}